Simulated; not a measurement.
{"film": "CoSi", "face": "CoSi(100)", "precursor": "Co(acac)2", "co_reactants": ["Si2H6"], "abbreviations": {"Hacac": "acetylacetone (enol), C5H8O2", "acac": "acetylacetonate, C5H7O2"}, "about": "A calculated cycle of thermal atomic layer deposition (ALD), in growth on one face of the film itself, so it says nothing of nucleation on another material. Its values are calculated, and use a measurement only where they say so. The precursor and the process may never have been tried, and volatility wasn't calculated. * marks an adsorbed species, (g) a gas and (s) a solid. Formulas show which atoms are joined, and no multiple bonds.", "caveat": "In rev-vdW-DF2's tests of this slab with Cl, CO and an adatom, a finer k-mesh than the energies' moved an energy of adsorption by up to 0.008 eV (0.5%), a wider cell (where the site was the same) by 0.005 eV (0.3%), and more held layers by 0.01 eV (0.7%), where the percentages are of those energies' mean size. The clean slab has no moment in rev-vdW-DF2, but r²SCAN+rVV10 has a magnetic state that is 20 meV an atom lower, which isn't used.", "series": ["Thermal ALD on CoSi(100) with Si2H6, in which the metal's precursor changes", "Thermal ALD on CoSi(100) from Co(acac)2, in which the co-reactant changes", "Thermal ALD from Co(acac)2 and Si2H6, in which the film or its face changes"], "conditions": "Co(acac)2 at 10 Pa for 2 s, then Si2H6 at 100 Pa for 10 s, each followed by 5 s in vacuum.", "method": {"slab": "The slab was cut from the crystal at rev-vdW-DF2's lattice (a = 4.419 Å), and is 7.5 Å thick, with its lowest 50% of atoms held and Co and Si outermost. In rev-vdW-DF2 it had the lowest surface energy, by only 1 to 3%, of 29 endings of 6 low-index faces that aren't polar, each in its smallest cell, at chemical potentials midway between those of the film's equilibria with its two neighbouring solids.", "dft": "Plane-wave PAW DFT in our DFT code. Each adsorbed fragment and each step was calculated alone on a slab about 11 to 14 Å wide. Learned potentials proposed poses and paths, and rev-vdW-DF2 gave the structures and the adsorbates' harmonic vibrations. r²SCAN+rVV10, optB88-vdW and RPBE are single points on those. optB88-vdW is close kin to rev-vdW-DF2, so their agreement shows little. RPBE has no dispersion, and can leave a molecule unbound on those structures, which acts as a false barrier to its landing, so its kinetics means little for bulky precursors. r²SCAN+rVV10 would make this slab a magnet, so for states with a moment it ran without spin, and rev-vdW-DF2's change with spin was added. ", "network": "The steps were listed by rule: the loss of each ligand, the scissions of small fragments, chosen transfers of H and of ligands, and the ways to volatile products. A step outside that list may be faster. A metal complex or silane that any of our cycles doses is taken only in the pose in which it lands, even where a step makes it on the face. Some have a form that is lower by 0.2 to about 2 eV, so such a step can be far too slow. A larger ligand breaks down only by the one or two routes that a rough search with the learned potential PET-MAD found easiest, and takes H in one order. That choice matters: for one Ru precursor, adding other cycles' carbon fragments cut the growth 7 to 600 times, and the precursor's own deposition thousands of times.", "rates": "Harmonic transition-state theory, on the adsorbates' own modes less a saddle's lowest, with those under 50 cm⁻¹ raised to that, and ideal gases with their full entropy. There's no tunnelling, and equivalent paths count once. Diffusion and a molecule's landing in its adsorbed state are assumed to have no barrier. An atom joins or leaves a solid, with no barrier, as a bare adatom. On a flat face a lone one usually lies well above the solid, so the last ligand may leave more easily at a real step or island. A metal atom can also do so with one of the face's O, as at a kink, and in a further run with one halogen. Either can give etching, which may or may not be real. Where DFT's layers of a compound film's own elements, or of Al or Zn, gather into islands, atoms also pass straight between those and the solids, which can speed etching as well as growth, though a step's values are a lone adatom's. Other atoms first have to leave theirs.", "simulation": "Our own mean-field rate equations, with 15 sites a nm² and nothing fitted to measurements, ran from the clean face for up to 100 cycles. Residues can go on building up for thousands, so even a growth that isn't marked as still changing may later fall, or stop. By-products never return, one with a metal, Si or B but no C or H leaves no faster than its vapour pressure in that functional allows (where it isn't also a reactant, and the calculated solids and 100 Pa of O2 can make it up; RPBE's is often many powers of ten above the others', and can give false etching), and the face keeps its structure. In a cycle, residues stay on top and block the face, and a solid that their chemical potentials favour is only noted. The precursor was also run by itself, on the steps that all its cycles on this face share, and once more with its metal's carbides, nitrides, oxides and phosphides free to grow and one atomic layer of the film within reach. Any carbon of its own can also become graphite, with no barrier, in a third such run, and in no other. In those three its own O, and its N except on a nitride, are crowded as its other fragments are. No other solid has a surface of its own, so the model can miss the growth of an oxide that ends a real window. The cycles ended sooner only where they repeated exactly, or were very slow to integrate. Any others are marked as still changing if their deposit varied by over 5% plus 0.005 atoms a nm² in the last 30, unless they swing. A swing's mean can depend on the time steps. The metal and each calculated compound of the film's two elements can grow, with no barrier to nucleation or to mixing, though a bare metal atom reaches a compound only through its pure solid, and one atomic layer of the earlier film can react in each cycle, or in the whole of a reactant's run by itself. Many windows rest on that depth. Si or B that nothing takes up stays adsorbed, so its dose limits itself by assumption. Bare foreign adatoms that are under 1e-20 a site name no solid, unless the face also holds islands of them, or bare carbon chains.", "crowding": "A fragment's binding weakens as in DFT's layers of it, or of one with the same two or more atoms other than H, and steeply beyond the densest, which a small cell can make too sharp for a large ligand. Any other, and NH3, is raised by the layer's spreading pressure times its van der Waals footprint, and if it's volatile by at most its binding. Any attraction in DFT's layers is left out, unless single atoms gather into islands. A gas with a calculated vapour pressure counts as volatile above 1e-4 Pa, a sharp switch that can itself start or stop the growth. Only this cycle's own layers lend their curves, so another cycle on this face may crowd the same fragment differently. A molecule that may lie on top of the layer takes almost no room, so one that evaporates slowly can pile up past a layer. A metal complex's saddle is raised as its reactants are, and any other by the mean of its two sides. There are no hydrogen bonds between unlike species, so NH3 and H2O are hindered too much. In 5678 of our rev-vdW-DF2 calculations of a fragment or a saddle in a layer of another, made after this rule was chosen, the mean rise was 0.52 eV, and 0.80 eV by this rule, whose mean error was 0.50 eV (77% of the rises' mean size). 40% of those layers were of O, CO, Cl or F, and 75% on pure metals. A full layer can jam, since a step's products need their whole size in it, which can give a false lack of growth. Growth can be very sensitive to those sizes: making one residue 7% smaller cut one cycle's a hundredfold, and giving fragments that differ only in H their own sizes, in place of one, moved some onsets by over 200 K, in several functionals alike. The model also assumes that H crowds only H, that bare metal atoms crowd only each other, that a co-reactant's own O, N, halogen, Si, B, Al or Zn species crowd only each other (but for O beside a halide or oxide precursor), and that all the rest crowd each other. In DFT's layers those groups do crowd each other. The assumption stands in for a real layer's defects and for reactions on top of it, so the groups' amounts can add up to more than a real face holds. One further run has a single group. Where a layer was calculated in two cells, and its lone fragment binds more strongly in the wider one than in the narrower, that gain is left out, as is any smaller repulsion."}, "checks_against_measurements": ["This model missed our pass mark against published processes (70% of each outcome right, and temperatures within 50 K, better than guessing their median and 75% in order). So did an earlier version, whose cases guided its changes. It ran at its own doses, on flat faces, and is fitted to no case, but wasn't built blind to any. Growth counted, self-limited or not, at any temperature that the paper tried, unless one foreign solid stayed favoured. The figures are rev-vdW-DF2's. Its new cases are too few for a pass. Of 6 processes that grew the metal, it grew it in 3, but all of those are just old cases with one more dose. In 6 that grew an oxide or a nitride, it grew no metal, but nothing else either. For 7 precursors, its temperatures of decomposition were a mean 219 K from the published ones (42% of the absolute temperature; +162 K with its sign), or 120 K (23%; +40 K) if their carbon can become graphite, against 85 K for guessing their median. Many of the published ones are only upper bounds, and one is disputed. On the old cases, which are no test of the changes, it grew the metal in 19 of the 24 that did (RPBE in 4, and rev-vdW-DF2 in 2 if every adsorbate crowds every other), and wrongly in 3 of the 11 that didn't. It was off by 78 K (16%; +58 K) in 18 lowest reported temperatures of growth, against 47 K for guessing, and by 267 K (50%; +255 K) in 8 of decomposition, or 126 K (24%; +37 K) with graphite, against 86 K. Temperatures outside 50 to 650 °C count as those ends, and without graphite 9 of the 15 precursors didn't decompose below 650 °C. Most of the processes that grew the metal burn the ligands of Ru, Rh or Ir, and none confirms the model's growth from a chloride, or of a silicide or an aluminide.", "Against the tabulated enthalpies of 26 whole reactions of 12 precursors (halides, carbonyls and RuO₄), for each molecule of precursor, the mean absolute error was 1.57 eV (47% of the mean size) in rev-vdW-DF2, 1.59 (47%) in r²SCAN+rVV10, 1.94 (57%) in optB88-vdW and 1.76 (52%) in RPBE. Every one was too far uphill in every method, so the methods' spread doesn't show this error. VASP repeated three of them in all but RPBE, and was a further 0.05 to 0.36 eV uphill (2% to 13% of the error). In rev-vdW-DF2, 93 differences between them of over 0.3 eV (5.1 on average) were 15% off, and 95% had the right sign. So rev-vdW-DF2 missed our pass mark (0.5 eV and 15%). For 3 that burn two precursors' ligands, the mean absolute error was 5.53 eV (8.9% of the mean size) in rev-vdW-DF2, 4.46 (7.1%) in r²SCAN+rVV10, 5.67 (9.1%) in optB88-vdW and 4.88 (7.8%) in RPBE. So rev-vdW-DF2 missed our pass mark (the same).", "Against 15 barriers of small molecules on Ru, Rh, Ir and NiAl, derived from measurements (three are those of functionals that match molecular beams, one of them RPBE), the mean absolute error was 0.41 eV (46% of the mean size) in rev-vdW-DF2, 0.50 (55%) in r²SCAN+rVV10, 0.35 (39%) in optB88-vdW and 0.16 (18%) in RPBE. On average rev-vdW-DF2 put the 7 from the gas 0.56 eV (77%) too low, the 5 splittings on the surface 0.29 eV (31%) too low and the 3 recombinations 0.28 eV (22%) too high. In rev-vdW-DF2, 29 differences between them of over 0.2 eV (0.87 on average) were 58% off, and 86% had the right sign. So rev-vdW-DF2 missed our pass mark (0.2 eV and 25%, with differences under 50% off and 85% right in sign). RPBE met it. Trends between faces are barely tested. No measured case had a halogen, a precursor or a large ligand, or was on Mo or a silicide.", "Against 9 binding energies of H, O and small molecules on Ru, Rh and Ir, derived from measurements, the mean absolute error was 0.33 eV (29% of the mean size) in rev-vdW-DF2, 0.49 (43%) in r²SCAN+rVV10, 0.33 (29%) in optB88-vdW and 0.29 (25%) in RPBE. In rev-vdW-DF2, all of them were too strong. RPBE's error is mostly that of NH₃ and two alkanes, which it binds too weakly or not at all. In rev-vdW-DF2, 7 differences between them of over 0.2 eV (0.61 on average) were 25% off, and 100% had the right sign. So rev-vdW-DF2 missed our pass mark (0.2 eV and 25%, with differences under 50% off and 85% right in sign). Trends between faces are barely tested. No measured case had a halogen, a precursor or a large ligand, or was on Mo or a compound."], "this_network": {"fragments": 66, "steps": {"with a saddle": 95}, "layers": 15}, "how_steps_are_given": "Each functional's list is the reaction energy and the barrier (electronic, in eV), and log10 of the rate constant per second at 200, 300 and 400 °C. All are for the bare face, and count from reactants that lie apart, so crowding changes them. A rate is the constant times each reactant's coverage, and a landing's is for one site at its dose's pressure. The bonds and the prefactor are rev-vdW-DF2's, and the prefactor goes with the electronic barrier at 300 °C. The lists of fastest steps rank only scissions, chosen transfers and desorption, and not additions or most other reverse steps, which may be faster.", "cycle": {"simulation": "rev-vdW-DF2's at 450 °C", "outcome": "self-limited growth, off the film's composition, with solid SiO2 favoured", "its last cycle's balance for each Co atom, to two figures, without traces but with side reactions, which an endless supply of gas can make huge": "Co(acac)2(g) + Si2H6(g) → CoSi2(s) + 0.096 CH2CCHCCH(g) + 0.2 CO2(g) + 2.9 C2H2(g) + 3.5 CO(g) + 6.9 H2(g) + 0.045 H2O(g)", "route": "One closed route along that cycle's net flows, for one unit of CoSi2. Others run beside it, so its net reaction needn't be the balance.", "net": {"reaction": "Co(acac)2(g) + Si2H6(g) → CoSi2(s) + 3 C2H2(g) + 4 CO(g) + 7 H2(g)", "electronic energy, and free energy at 200, 300 and 400 °C with each gas at 1 bar, in eV": {"rev-vdW-DF2": [11.23, 1.8, 0.15, -1.51], "r²SCAN+rVV10": [12.89, 3.46, 1.81, 0.15], "optB88-vdW": [11.26, 1.83, 0.18, -1.48], "RPBE": [10.05, 0.62, -1.03, -2.69]}, "agreement": "The functionals disagree on the sign at 300 °C, where they differ by up to 2.84 eV, or 358% of its mean size.", "by_other_methods": {"about": "Enthalpy at 298 K, partly from measurement. The gases and the solid's free atoms are in each method, in Gaussians, with rev-vdW-DF2's vibrations. The atoms condense by their elements' measured enthalpies of sublimation (CRC Handbook, 2000), and a compound forms from its elements in rev-vdW-DF2. It has no spin–orbit coupling, whose lowering of a heavy atom would put deposition further downhill. No rate or simulation uses it. Against the tabulated enthalpies of 12 reductions of gaseous halides and oxides by H₂, the mean absolute error was 0.46 eV (20% of the mean size) in ωB97M-V, 0.55 (23%) in ωB97M(2) and 0.35 (15%) in CCSD(T). So ωB97M-V missed our pass mark (0.5 eV and 15%). On the 26 reactions by which the slabs' methods were checked, the mean absolute error was 0.72 eV (21% of the mean size) in ωB97M-V, 0.85 (25%) in ωB97M(2) and 0.32 (9.4%) in CCSD(T). On the 3 that burn ligands, the mean absolute error was 1.68 eV (2.7% of the mean size) in ωB97M-V, 1.68 (2.7%) in ωB97M(2) and 0.32 (2.1%) in CCSD(T) (on the 1 that gave a value). No scored case had Rh or Ir. The double hybrid ωB97M(2) can break down on Ni and Co complexes: it gives 4.0 eV for Ni(CO)4 → Ni + 4 CO, over twice CCSD(T)'s 1.9. No scored case had Co.", "enthalpy_at_25_°C_eV": {"ωB97M-V": 8.94, "ωB97M(2)": 8.78}}}, "doses": [{"dose": "Co(acac)2", "sum": "Co(acac)2(g) + 2 Si* → CoSi2(s) + 3 C2H2(g) + 4 CO(g) + 4 H2(g)", "steps": [{"step": "Co(acac)2(g) → Co(acac)2*", "rev-vdW-DF2": [-2.9, 0.0, 3.7, 3.7, 3.6], "r²SCAN+rVV10": [-2.81, 0.0, 3.7, 3.7, 3.6], "optB88-vdW": [-3.03, 0.0, 3.7, 3.7, 3.6], "RPBE": [-0.23, 0.0, -1.0, -1.3, -1.4]}, {"step": "Co(acac)2* → Co(acac)* + acac*", "note": "Its top is the highest of several saddles.", "rev-vdW-DF2": [-0.65, 6.2, 7.6, 8.6], "r²SCAN+rVV10": [-0.54, 4.1, 5.8, 7.1], "optB88-vdW": [-0.44, 0.79, 6.0, 7.4, 8.4], "RPBE": [-0.45, 0.57, 8.4, 9.4, 10.1], "bonds_at_the_saddle": "Co–O 1.94 Å", "log10_prefactor": 14.4}, {"step": "Co(acac)* → Co(CH3C(O)CHC(CH2)O)* + H*", "rev-vdW-DF2": [0.19, 0.84, 4.6, 6.0, 7.0], "r²SCAN+rVV10": [0.05, 5.4, 6.7, 7.5], "optB88-vdW": [0.21, 0.94, 3.5, 5.1, 6.2], "RPBE": [0.17, 0.91, 3.9, 5.4, 6.5], "bonds_at_the_saddle": "C–H 1.56 Å", "log10_prefactor": 13.4}, {"step": "Co(CH3C(O)CHC(CH2)O)* → Co* + CH3C(O)CHC(CH2)O*", "note": "Its top is the highest of several saddles.", "rev-vdW-DF2": [0.41, 1.26, 0.2, 2.5, 4.1], "r²SCAN+rVV10": [0.66, -1.8, 0.9, 2.8], "optB88-vdW": [0.38, 1.21, 0.7, 2.9, 4.5], "RPBE": [0.42, 1.16, 1.2, 3.4, 4.9], "bonds_at_the_saddle": "Co–O 2.04 Å", "log10_prefactor": 13.6}, {"step": "acac* → CH3C(O)CHC(CH2)O* + H*", "rev-vdW-DF2": [0.12, 0.68, 6.4, 7.5, 8.3], "r²SCAN+rVV10": [0.13, 0.69, 6.2, 7.4, 8.2], "optB88-vdW": [0.09, 0.71, 6.0, 7.2, 8.0], "RPBE": [0.13, 0.69, 6.3, 7.4, 8.2], "bonds_at_the_saddle": "C–H 1.59 Å", "log10_prefactor": 13.5}, {"step": "CH3C(O)CHC(CH2)O* → CH3CCHC(CH2)O* + O*", "times": "2", "rev-vdW-DF2": [0.04, 1.34, -0.7, 1.7, 3.4], "r²SCAN+rVV10": [0.09, 1.43, -1.6, 0.9, 2.7], "optB88-vdW": [0.05, 1.38, -1.1, 1.3, 3.1], "RPBE": [0.27, 1.45, -1.9, 0.7, 2.5], "bonds_at_the_saddle": "C–O 1.98 Å", "log10_prefactor": 13.5}, {"step": "CH3CCHC(CH2)O* → CH3CCHCCH2* + O*", "times": "2", "rev-vdW-DF2": [-0.41, 0.87, 3.6, 5.2, 6.3], "r²SCAN+rVV10": [-0.64, 0.83, 4.1, 5.6, 6.6], "optB88-vdW": [-0.36, 0.91, 3.2, 4.9, 6.0], "RPBE": [-0.29, 1.15, 0.6, 2.7, 4.2], "bonds_at_the_saddle": "C–O 1.98 Å", "log10_prefactor": 12.9}, {"step": "CH3CCHCCH2* → CH3CCHCCH* + H*", "times": "2", "rev-vdW-DF2": [-0.08, 0.29, 10.8, 11.2, 11.5], "r²SCAN+rVV10": [-0.09, 0.31, 10.7, 11.1, 11.4], "optB88-vdW": [-0.06, 0.34, 10.4, 10.9, 11.2], "RPBE": [-0.07, 0.31, 10.7, 11.1, 11.4], "bonds_at_the_saddle": "C–H 1.61 Å", "log10_prefactor": 13.8}, {"step": "CH3CCHCCH* → CH2CCHCCH* + H*", "times": "2", "rev-vdW-DF2": [0.55, 0.9, 4.4, 5.9, 6.9], "r²SCAN+rVV10": [0.58, 0.93, 4.1, 5.6, 6.7], "optB88-vdW": [0.54, 0.93, 4.1, 5.7, 6.8], "RPBE": [0.65, 1.03, 3.1, 4.8, 6.0], "bonds_at_the_saddle": "C–H 1.84 Å", "log10_prefactor": 13.8}, {"step": "CH2CCHCCH* → CH2CCHC* + CH*", "times": "2", "rev-vdW-DF2": [0.71, 1.63, -3.7, -0.7, 1.4], "r²SCAN+rVV10": [0.66, 1.76, -5.0, -1.9, 0.4], "optB88-vdW": [0.7, 1.63, -3.7, -0.7, 1.4], "RPBE": [0.8, 1.75, -5.0, -1.8, 0.4], "bonds_at_the_saddle": "C–C 2.13 Å", "log10_prefactor": 13.6}, {"step": "CH2CCHC* → CH2CCC* + H*", "times": "2", "rev-vdW-DF2": [0.64, 1.16, 2.1, 4.0, 5.4], "r²SCAN+rVV10": [0.57, 1.14, 2.4, 4.3, 5.6], "optB88-vdW": [0.7, 1.24, 1.3, 3.4, 4.9], "RPBE": [0.78, 1.36, 0.0, 2.3, 4.0], "bonds_at_the_saddle": "C–H 1.81 Å", "log10_prefactor": 14.3}, {"step": "CH2CCC* → CH2C* + C2*", "times": "2", "rev-vdW-DF2": [0.65, 1.21, 0.8, 3.0, 4.5], "r²SCAN+rVV10": [0.55, 1.18, 1.1, 3.2, 4.7], "optB88-vdW": [0.63, 1.23, 0.6, 2.8, 4.4], "RPBE": [0.63, 1.29, 0.0, 2.3, 3.9], "bonds_at_the_saddle": "C–C 2.05 Å", "log10_prefactor": 13.6}, {"step": "CH2C* → CHC* + H*", "times": "2", "rev-vdW-DF2": [0.65, 0.84, 5.5, 6.8, 7.7], "r²SCAN+rVV10": [0.64, 0.85, 5.3, 6.6, 7.6], "optB88-vdW": [0.62, 0.92, 4.5, 6.0, 7.1], "RPBE": [0.52, 1.0, 3.7, 5.4, 6.5], "bonds_at_the_saddle": "C–H 1.78 Å", "log10_prefactor": 14.1}, {"step": "C2* → 2 C*", "rev-vdW-DF2": [1.18, 2.15, -9.6, -5.6, -2.9], "r²SCAN+rVV10": [1.43, 2.37, -11.9, -7.6, -4.5], "optB88-vdW": [1.04, 2.1, -9.0, -5.2, -2.5], "RPBE": [1.65, 2.48, -13.2, -8.6, -5.4], "bonds_at_the_saddle": "C–C 2.12 Å", "log10_prefactor": 13.3}, {"step": "CH* + O* → HCO*", "times": "2", "rev-vdW-DF2": [0.41, 1.23, 0.2, 2.5, 4.1], "r²SCAN+rVV10": [0.56, 1.32, -0.8, 1.6, 3.3], "optB88-vdW": [0.47, 1.32, -0.8, 1.6, 3.3], "RPBE": [0.11, 1.05, 2.1, 4.0, 5.4], "bonds_at_the_saddle": "C–O 1.89 Å", "log10_prefactor": 13.3}, {"step": "HCO* → CO* + H*", "times": "2", "rev-vdW-DF2": [-0.78, 0.49, 8.7, 9.6, 10.2], "r²SCAN+rVV10": [-0.82, 0.61, 7.5, 8.6, 9.4], "optB88-vdW": [0.47, 9.0, 9.8, 10.4], "RPBE": [-0.9, 0.36, 10.1, 10.7, 11.2], "bonds_at_the_saddle": "C–H 1.13 Å", "log10_prefactor": 13.9}, {"step": "C2* + H* → CHC*", "rev-vdW-DF2": [-0.45, 0.38, 9.4, 10.1, 10.6], "r²SCAN+rVV10": [-0.34, 0.38, 9.4, 10.1, 10.6], "optB88-vdW": [-0.58, 0.42, 9.0, 9.8, 10.3], "RPBE": [-0.64, 0.43, 8.8, 9.6, 10.2], "bonds_at_the_saddle": "C–H 1.66 Å", "log10_prefactor": 13.4}, {"step": "CHC* + H* → C2H2*", "times": "3", "rev-vdW-DF2": [-0.6, 0.18, 10.6, 10.9, 11.1], "r²SCAN+rVV10": [-0.57, 0.17, 10.8, 11.1, 11.3], "optB88-vdW": [-0.53, 0.3, 9.3, 9.9, 10.3], "RPBE": [-0.45, 0.52, 7.1, 8.0, 8.7], "bonds_at_the_saddle": "C–H 1.78 Å", "log10_prefactor": 12.5}, {"step": "C2H2* → C2H2(g)", "times": "3", "rev-vdW-DF2": [2.07, 2.07, -4.1, -0.4, 2.2], "r²SCAN+rVV10": [2.26, 2.26, -6.2, -2.1, 0.7], "optB88-vdW": [1.93, 1.93, -2.7, 0.8, 3.2], "RPBE": [1.34, 1.34, 3.7, 6.0, 7.7], "log10_prefactor": 17.8}, {"step": "C* + O* → CO*", "times": "2", "rev-vdW-DF2": [-1.45, 1.29, -0.3, 2.1, 3.7], "r²SCAN+rVV10": [-1.52, 1.33, -0.7, 1.8, 3.5], "optB88-vdW": [-1.36, 1.43, -1.8, 0.9, 2.7], "RPBE": [-2.04, 0.99, 2.9, 4.7, 6.0], "bonds_at_the_saddle": "C–O 1.86 Å", "log10_prefactor": 13.4}, {"step": "CO* → CO(g)", "times": "4", "rev-vdW-DF2": [2.08, 2.08, -5.6, -1.9, 0.6], "r²SCAN+rVV10": [2.26, 2.26, -7.5, -3.5, -0.7], "optB88-vdW": [2.04, 2.04, -5.2, -1.6, 0.9], "RPBE": [1.72, 1.72, -1.7, 1.3, 3.4], "log10_prefactor": 16.4}, {"step": "2 H* → H2*", "times": "4", "rev-vdW-DF2": [-0.21, 0.22, 11.6, 12.0, 12.3], "r²SCAN+rVV10": [-0.26, 0.16, 12.2, 12.5, 12.7], "optB88-vdW": [-0.2, 0.26, 11.1, 11.6, 11.9], "RPBE": [-0.21, 0.26, 11.1, 11.6, 11.9], "bonds_at_the_saddle": "H–H 1.97 Å", "log10_prefactor": 13.9}, {"step": "H2* → H2(g)", "times": "4", "rev-vdW-DF2": [0.66, 0.66, 8.5, 9.6, 10.3], "r²SCAN+rVV10": [0.83, 0.83, 6.6, 8.0, 9.0], "optB88-vdW": [0.59, 0.59, 9.2, 10.2, 10.8], "RPBE": [0.44, 0.44, 10.8, 11.5, 11.9], "log10_prefactor": 15.3}, {"step": "Co* → Co(s)", "note": "r²SCAN+rVV10's energy is left out, since the adatom's borrowed change with spin wouldn't cancel against the solid's own. That functional's simulation still uses it.", "reaction_energy_eV": {"rev-vdW-DF2": -1.12, "optB88-vdW": -1.08, "RPBE": -0.96}}, {"step": "1/2 Co(s) + Si* → 1/2 CoSi2(s)", "times": "2", "reaction_energy_eV": {"rev-vdW-DF2": -0.59, "r²SCAN+rVV10": -0.55, "optB88-vdW": -0.58, "RPBE": -0.57}}]}, {"dose": "Si2H6", "sum": "Si2H6(g) → 3 H2(g) + 2 Si*", "steps": [{"step": "Si2H6(g) → Si2H6*", "rev-vdW-DF2": [-2.26, 0.0, 5.0, 5.0, 4.9], "r²SCAN+rVV10": [-2.67, 0.0, 5.0, 5.0, 4.9], "optB88-vdW": [-2.06, 0.0, 5.0, 5.0, 4.9], "RPBE": [-1.33, 0.0, 5.0, 5.0, 4.9]}, {"step": "Si2H6* → SiH3SiH2* + H*, with no saddle by assumption", "note": "Many starts of Si2H6* fell apart as they relaxed on the learned potential PET-MAD, so the simulation lets it split and rejoin with no saddle, beside any path that has one. DFT didn't test that.", "reaction_energy_eV": {"rev-vdW-DF2": -0.5, "r²SCAN+rVV10": -0.54, "optB88-vdW": -0.39, "RPBE": -0.41}}, {"step": "SiH3SiH2* → SiH2* + SiH3*", "rev-vdW-DF2": [0.28, 0.36, 8.9, 9.6, 10.1], "r²SCAN+rVV10": [0.17, 0.31, 9.4, 10.0, 10.4], "optB88-vdW": [0.35, 0.35, 9.0, 9.6, 10.1], "RPBE": [0.38, 0.39, 8.6, 9.3, 9.8], "bonds_at_the_saddle": "Si–Si 3.16 Å", "log10_prefactor": 12.7}, {"step": "SiH3* → SiH2* + H*", "rev-vdW-DF2": [0.04, 0.2, 11.6, 11.9, 12.1], "r²SCAN+rVV10": [-0.02, 0.16, 12.1, 12.3, 12.5], "optB88-vdW": [0.09, 0.25, 11.1, 11.5, 11.8], "RPBE": [0.06, 0.18, 11.8, 12.1, 12.3], "bonds_at_the_saddle": "Si–H 2.28 Å", "log10_prefactor": 13.7}, {"step": "SiH2* → SiH* + H*", "times": "2", "rev-vdW-DF2": [0.24, 0.24, 11.4, 11.8, 12.0], "r²SCAN+rVV10": [0.4, 0.4, 9.8, 10.5, 11.0], "optB88-vdW": [0.25, 0.25, 11.4, 11.8, 12.0], "RPBE": [0.24, 0.24, 11.3, 11.7, 11.9], "bonds_at_the_saddle": "Si–H 2.51 Å", "log10_prefactor": 13.9}, {"step": "SiH* → Si* + H*", "times": "2", "rev-vdW-DF2": [-0.04, 0.01, 12.9, 12.9, 13.0], "r²SCAN+rVV10": [-0.05, 0.0, 13.0, 13.1, 13.1], "optB88-vdW": [-0.04, 0.03, 12.7, 12.8, 12.8], "RPBE": [-0.05, 0.02, 12.9, 12.9, 13.0], "bonds_at_the_saddle": "Si–H 2.17 Å", "log10_prefactor": 13.1}, {"step": "2 H* → H2*", "times": "3", "values": "as above"}, {"step": "H2* → H2(g)", "times": "3", "values": "as above"}]}]}, "competing_reactions": {"fastest_steps_of_each_reactant_and_ligand": {"Co(acac)2*": [{"step": "Co(acac)2* → Co(acac)* + acac*", "values": "as above"}, {"step": "Co(acac)2* → Co(CH3C(O)CHC(CH2)O)(acac)* + H*", "rev-vdW-DF2": [0.15, 0.61, 6.0, 6.9, 7.6], "r²SCAN+rVV10": [0.07, 0.55, 6.7, 7.5, 8.1], "optB88-vdW": [0.21, 0.72, 4.9, 6.0, 6.8], "RPBE": [0.38, 0.86, 3.3, 4.7, 5.7], "bonds_at_the_saddle": "C–H 1.59 Å", "log10_prefactor": 12.3}, {"step": "Co(acac)2* + H* → Co(acac)* + Hacac*", "note": "Its top is the highest of several saddles.", "rev-vdW-DF2": [-0.37, 1.42, 0.0, 2.5, 4.3], "r²SCAN+rVV10": [-0.14, 1.66, -2.5, 0.4, 2.5], "optB88-vdW": [-0.13, 1.52, -1.0, 1.7, 3.6], "RPBE": [-0.26, 1.23, 2.0, 4.2, 5.7], "bonds_at_the_saddle": "Co–O 3.34 Å, O–H 1.36 Å", "log10_prefactor": 15.0}, {"step": "Co(acac)2* → Co(acac)2(g)", "rev-vdW-DF2": [2.9, 2.9, -10.8, -5.5, -1.8], "r²SCAN+rVV10": [2.81, 2.81, -9.8, -4.7, -1.1], "optB88-vdW": [3.03, 3.03, -12.1, -6.6, -2.8], "RPBE": [0.23, 0.23, 13.0, 13.1, 13.1], "log10_prefactor": 20.0}], "Si2H6*": [{"step": "Si2H6* → SiH3SiH2* + H*, with no saddle by assumption", "values": "as above"}, {"step": "Si2H6* → SiH3SiH2* + H*", "rev-vdW-DF2": [-0.5, 0.2, 11.2, 11.6, 11.8], "r²SCAN+rVV10": [-0.54, 0.21, 11.2, 11.5, 11.8], "optB88-vdW": [-0.39, 0.23, 11.0, 11.3, 11.6], "RPBE": [-0.41, 0.24, 10.9, 11.3, 11.5], "bonds_at_the_saddle": "Si–H 2.62 Å", "log10_prefactor": 13.4}, {"step": "Si2H6* → 2 SiH3*", "rev-vdW-DF2": [-0.26, 0.52, 6.7, 7.7, 8.4], "r²SCAN+rVV10": [-0.35, 0.61, 5.8, 6.9, 7.7], "optB88-vdW": [-0.13, 0.49, 7.0, 7.9, 8.5], "RPBE": [-0.09, 0.61, 5.7, 6.9, 7.6], "bonds_at_the_saddle": "Si–Si 3.40 Å", "log10_prefactor": 12.2}, {"step": "Si2H6* → Si2H6(g)", "rev-vdW-DF2": [2.26, 2.26, -6.6, -2.5, 0.3], "r²SCAN+rVV10": [2.67, 2.67, -11.0, -6.1, -2.7], "optB88-vdW": [2.06, 2.06, -4.4, -0.7, 1.9], "RPBE": [1.33, 1.33, 3.3, 5.6, 7.3], "log10_prefactor": 17.4}], "acac*": [{"step": "acac* → CH3C(O)CHC(CH2)O* + H*", "values": "as above"}, {"step": "acac* → CH3CCHC(CH3)O* + O*", "rev-vdW-DF2": [-0.05, 0.83, 3.6, 5.1, 6.2], "r²SCAN+rVV10": [-0.11, 0.86, 3.3, 4.8, 5.9], "optB88-vdW": [-0.04, 0.85, 3.4, 4.9, 6.0], "RPBE": [0.26, 1.07, 1.1, 3.0, 4.4], "bonds_at_the_saddle": "C–O 2.10 Å", "log10_prefactor": 12.4}]}, "the_precursor_alone": {"about": "One dose and purge of the precursor on the clean face at 400 °C, in rev-vdW-DF2's simulation.", "gases_given_off_less_taken_up_per_nm2": {"H2(g)": 8.0, "CO(g)": 2.0, "Co(acac)2(g)": -1.4, "CH2CCHCCH(g)": 0.59, "C2H2(g)": 0.41, "CO2(g)": 0.2, "H2O(g)": 0.041}, "left_on_each_nm2": {"C2*": 3.9, "O*": 3.1}, "doubt": "For its gases to leave at 400 °C, the model's crowding has to weaken their binding: CH2CCHCCH's by at least 1.1 eV. On a real face they may stay, or react in another way.", "one_of_its_routes": "CoSi(s) + Co(acac)2(g) → Co2Si(s) + 2 CH2CCHCCH(g) + 3 H2(g) + 4 O*", "steps": [{"step": "Co(acac)2(g) → Co(acac)2*", "values": "as above"}, {"step": "Co(acac)2* → Co(acac)* + acac*", "values": "as above"}, {"step": "Co(acac)* → Co(CH3C(O)CHC(CH2)O)* + H*", "values": "as above"}, {"step": "Co(CH3C(O)CHC(CH2)O)* → Co* + CH3C(O)CHC(CH2)O*", "values": "as above"}, {"step": "acac* → CH3C(O)CHC(CH2)O* + H*", "values": "as above"}, {"step": "CH3C(O)CHC(CH2)O* → CH3CCHC(CH2)O* + O*", "times": "2", "values": "as above"}, {"step": "CH3CCHC(CH2)O* → CH3CCHCCH2* + O*", "times": "2", "values": "as above"}, {"step": "CH3CCHCCH2* → CH3CCHCCH* + H*", "times": "2", "values": "as above"}, {"step": "CH3CCHCCH* → CH2CCHCCH* + H*", "times": "2", "values": "as above"}, {"step": "CH2CCHCCH* → CH2CCHCCH(g)", "times": "2", "rev-vdW-DF2": [4.0, 4.0, -21.5, -14.2, -9.1], "r²SCAN+rVV10": [4.45, 4.45, -26.3, -18.1, -12.4], "optB88-vdW": [3.79, 3.79, -19.3, -12.4, -7.5], "RPBE": [2.58, 2.58, -6.4, -1.7, 1.5], "log10_prefactor": 21.0}, {"step": "2 H* → H2*", "times": "3", "values": "as above"}, {"step": "H2* → H2(g)", "times": "3", "values": "as above"}, {"step": "Co* → Co(s)", "values": "as above"}, {"step": "2 CoSi(s) → Co2Si(s) + Si*", "reaction_energy_eV": {"rev-vdW-DF2": 0.94, "r²SCAN+rVV10": 0.9, "optB88-vdW": 0.84, "RPBE": 0.96}}, {"step": "Co(s) + Si* → CoSi(s)", "reaction_energy_eV": {"rev-vdW-DF2": -1.09, "r²SCAN+rVV10": -0.94, "optB88-vdW": -1.0, "RPBE": -1.05}}]}, "by_thermodynamics": {"about": "Each reactant's most favourable overall reaction by itself or with the film, whatever its rate, among the calculated solids and this network's gases, by rev-vdW-DF2's free energy at 300 °C.", "Co(acac)2": {"reaction": "5 CoSi(s) + Co(acac)2(g) → 3 Co2Si(s) + 2 SiO2(s) + 13/2 C(s) + 7/2 CH4(g)", "electronic energy, and free energy at 200, 300 and 400 °C with each gas at 1 bar, in eV": {"rev-vdW-DF2": [-10.74, -11.93, -12.14, -12.33], "r²SCAN+rVV10": [-11.28, -12.47, -12.67, -12.86], "optB88-vdW": [-11.49, -12.68, -12.88, -13.07], "RPBE": [-9.0, -10.19, -10.39, -10.59]}, "agreement": "The functionals agree on the sign at 300 °C, where they differ by up to 2.49 eV, or 21% of its mean size."}, "Si2H6": {"reaction": "2 CoSi(s) + Si2H6(g) → 2 CoSi2(s) + 3 H2(g)", "electronic energy, and free energy at 200, 300 and 400 °C with each gas at 1 bar, in eV": {"rev-vdW-DF2": [-0.91, -1.91, -2.09, -2.28], "r²SCAN+rVV10": [-0.98, -1.97, -2.16, -2.35], "optB88-vdW": [-1.77, -1.95, -2.14], "RPBE": [-0.42, -1.42, -1.6, -1.79]}}}, "decomposition_in_the_gas": {"method": "Single points in Gaussian bases in our DFT code, on PBE0-D3(BJ) structures, for the single steps that a search with the learned potential OrbMol-v2 found likeliest. Saddles have transition-state theory's rates, and bonds that break without one a ceiling, from rejoining at every collision. The rates are for 10 Pa of the vapour in 100 Pa of N2, and are forward ones alone, so less is lost where the products rejoin. Surfaces, chains and routes of several steps aren't counted, and can be far faster. Against 5 measured rates of silanes' and aluminium alkyls' eliminations at high pressure, the rates were off by a mean factor of 18.1 in ωB97M-V, 19.8 in PBE0-D3(BJ) and 86.0 in r²SCAN-D4. As free-energy barriers, in ωB97M-V, 8 differences between them of over 0.2 eV (0.68 on average) were 29% off, and 100% had the right sign. So ωB97M-V missed our pass mark (tenfold, with differences under 50% off and 85% right in sign). No transition metal's rate was checked, nor the slowing at low pressure. These rates aren't in the simulation.", "Co(acac)2": {"fastest_at_400_°C": "Co(acac)2 → Co(acac)(CH3) + CH3C(O)CHCO", "log10 of a ceiling on the calculated channels' forward rate per second at 200, 300 and 400 °C": {"ωB97M-V": [-13.3, -8.4, -4.9], "PBE0-D3(BJ)": [-13.6, -8.6, -5.1], "r²SCAN-D4": [-11.6, -6.2, -3.0], "ωB97M(2)": [-12.9, -8.0, -4.6]}}, "Si2H6": {"fastest_at_400_°C": "Si2H6 → SiH4 + SiH2", "doubts": ["Some of these results are doubtful; see the notes after them."], "log10 of the calculated channels' forward rate per second at 200, 300 and 400 °C": {"ωB97M-V": [-7.6, -3.8, -1.2], "PBE0-D3(BJ)": [-9.8, -5.4, -2.5], "r²SCAN-D4": [-9.9, -5.5, -2.6], "ωB97M(2)": [-8.0, -4.1, -1.5], "CCSD(T)": [-8.0, -4.1, -1.5]}, "notes_on_the_results": {"doubts": ["This molecule is one of the check's. At 327 °C and high pressure, ωB97M-V's rate for single molecules is 25 times too fast."]}}}}, "simulated_growth": {"about": "Simulated every 25 °C. Growth is the metal's atoms a nm² in the last cycle, and counts from 0.15. It's unlimited, as in chemical vapour deposition, if it's over 30 or if a dose of the precursor by itself still deposits over a quarter as much after 200 to 1,900 s of it, on the shared steps, which lack any traps or routes that this cycle's add. That deposit may then still be changing, by tenfold or more. What one reactant deposits otherwise is named at about that share, and etching is a net loss of the metal. Such rates assume an endless supply of gas. Self-limited growth needn't be saturated, since the cycle may clear the residues that stop a reactant by itself. A window is where growth is self-limited, the metal's share of the deposit is within 9 at.% of the film's, the precursor doesn't go on depositing with its residues, and no foreign solid is named. One is named only if it's favoured at the end of every dose (in unlimited growth, of the precursor's), among the elements and the incomplete set of compounds, nearly all binary, that were calculated. The face also has to hold over one atom a nm² of each of its foreign elements, even if only in whole ligands, so a solid may be favoured within a window too. Of several, the one that gains most for each of its atoms is named, though another may be more stable. Wherever growth passed those tests as self-limited, up to five cycles were also run with the precursor's dose 100 times as long, and likewise with that of any co-reactant with Al or Zn. The precursor's part of a deposit is its metal, and that co-reactant's is all the rest. Unless that part was then under 4.5 atoms a nm², or under 7.5 times the usual growth, whole runs followed with the dose 10 and 100 times as long, and one that swings gives its mean. A rise from one length to the next is steep if each usual dose's length adds over 0.15 atoms a nm², and over a quarter of the usual growth. Growth doesn't count as self-limited where that part passes 45 atoms a nm² (80 for the precursor on a metal, with a co-reactant of Si or B, or with one of Al or Zn where the precursor alone deposits under 0.15) with or after a steep rise, even if it then levels off. Where the hundredfold dose gave under 45, but over 13.5 and over 22.5 times the usual growth, a dose 1,000 times as long was run too, which counts only if its own rise is steep. All those runs start from the clean face, which a longer dose can poison sooner, so a rise can be missed. The amounts are given up to 400 °C, and not for the further runs. All four functionals put every checked deposition from a halide, a carbonyl or RuO4 too far uphill, by about half of its enthalpy's mean size, so a lack of growth, or etching, may be false even where they agree.", "doubt": "Any metal from the precursor by itself grows at this compound face's rates, though it would soon cover the face, so such growth may be false. The precursor's carbon has no sink in the model's main runs, so any that stays shuts the face, and limits the growth by assumption. A lack of deposition by the precursor alone, or a window's upper end, is therefore no sign that it's stable. In the other limit, if its carbon can also become graphite with no barrier, which may be too easy, the precursor alone still stops up to 650 °C in rev-vdW-DF2. Other residues, or fragments that don't reach bare C, can still shut the face, so that is no sign of stability either. Each functional takes free Co(acac)2 at its own lowest spin, with 1 unpaired electron in rev-vdW-DF2, but 3 in r²SCAN+rVV10. On the face they all began from rev-vdW-DF2's spin, so one that favours another may bind it too weakly, by up to several tenths of an eV.", "rev-vdW-DF2": {"outcomes": {"50 to 425 °C": "no growth of CoSi, with solid SiO2 favoured", "450 °C": "self-limited growth, off the film's composition, with solid SiO2 favoured", "475 °C": "self-limited growth, off the film's composition, with solid C favoured", "500 to 525 °C": "unlimited growth, off the film's composition, with solid C favoured", "550 to 650 °C": "unlimited growth, off the film's composition, with solid C favoured; the precursor by itself deposits more if its residues can form Co3C (which is unstable to its elements at 300 °C, and so stands for an impure film)"}, "°C": [100, 150, 200, 250, 300, 350, 400], "Co in a cycle": [0.0057, 0, 0, 0, 0, 0.0051, 0.018], "Si in a cycle": [0.011, 0, 0, 0, 0.0072, 0.01, 0.037], "Co from the precursor alone, with no sink for its carbon": [0, 0, 0, 0, 0, 0.0091, 0], "Co from the precursor alone, if its residues can form solids, and its carbon graphite, with no barrier": [0, 0, 0, 0, 0, 0.023, 0], "still_changing_in_the_last_cycle": "400 to 425 °C", "C left in broken ligands by its first dose": [13, 13, 14, 10, 7.8], "at_400_°C_where_the_cycles_give_no_growth": {"left_on_each_nm2": {"O*": 5.9, "C2*": 3.0}, "most_limiting_step": "C2* → 2 C*, in the dose and purge of Si2H6. Its barrier on the bare face is 2.15 eV. Made ten times faster both ways, it raises the growth a few cycles later from 0.018 to 0.091, the most of 3 tried that pile up no residue. Over the last 20 of 200 more cycles the mean growth is 0.2 with that haste, and 0.0084 without."}}, "r²SCAN+rVV10": {"outcomes": {"50 to 450 °C": "no growth of CoSi, with solid SiO2 favoured", "475 to 650 °C": "no growth of CoSi, with solid SiC favoured"}, "°C": [100, 150, 200, 250, 300, 350, 400], "Co in a cycle": [0, 0, 0, 0, 0, 0, 0], "Si in a cycle": [0, 0.0089, 0, 0, 0, 0, 0], "Co from the precursor alone, with no sink for its carbon": [0, 0, 0, 0, 0, 0, 0], "Co from the precursor alone, if its residues can form solids, and its carbon graphite, with no barrier": [0, 0, 0, 0, 0, 0, 0.012], "still_changing_in_the_last_cycle": "325 °C", "C left in broken ligands by its first dose": [11], "at_400_°C_where_the_cycles_give_no_growth": {"most_limiting_step": "None was found within a few cycles, but making C2* → 2 C* ten times faster both ways helps later. Over the last 20 of 200 more cycles the mean growth is 0.0019 with that haste, and 0.0002 without. No other step was followed so long."}}, "optB88-vdW": {"outcomes": {"50 to 650 °C": "no growth of CoSi, with solid SiO2 favoured"}, "°C": [100, 150, 200, 250, 300, 350, 400], "Co in a cycle": [0, 0, 0, 0, 0.011, 0, 0], "Si in a cycle": [0, 0, 0, 0, 0.021, 0, 0], "Co from the precursor alone, with no sink for its carbon": [0.013, 0, 0, 0, 0, 0, 0], "Co from the precursor alone, if its residues can form solids, and its carbon graphite, with no barrier": [0.013, 0, 0, 0, 0.0054, 0, 0], "still_changing_in_the_last_cycle": "100 and 300 to 325 °C", "earlier_cycles_that_did_grow_where_the_last_doesn't,_if_ten_or_more": {"350 °C": 11, "375 °C": 11}, "C left in broken ligands by its first dose": [13, 14, 16, 17, 7.1, 4.3], "at_400_°C_where_the_cycles_give_no_growth": {"most_limiting_step": "The face is still slowly filling with O, of which the doses remove less than they bring."}}, "RPBE": {"outcomes": {"50 to 600 °C": "no growth of CoSi", "625 to 650 °C": "no growth of CoSi, with solid SiO2 favoured"}, "°C": [100, 150, 200, 250, 300, 350, 400], "Co in a cycle": [0, 0, 0, 0, 0, 0, 0], "Si in a cycle": [0, 0, 0, 0, 0, 0, 0], "Co from the precursor alone, with no sink for its carbon": [0, 0, 0, 0, 0, 0, 0], "Co from the precursor alone, if its residues can form solids, and its carbon graphite, with no barrier": [0, 0, 0, 0, 0, 0, 0], "still_changing_in_the_last_cycle": "550 °C", "C left in broken ligands by its first dose": [0, 0, 0, 0, 0, 0, 0], "at_400_°C_where_the_cycles_give_no_growth": {"left_on_each_nm2": {"O*": 0.35}}}, "rev-vdW-DF2, if every adsorbate crowds every other": {"50 to 75 °C": "no growth of CoSi, with solid SiO2 favoured", "100 to 650 °C": "no growth of CoSi"}}, "one_simulated_cycle": {"about": "Cycle 100 of rev-vdW-DF2's simulation at 450 °C, on each nm². Only the largest amounts are given.", "doses": [{"dose": "Co(acac)2", "gases_given_off_less_taken_up": {"H2(g)": 1.0, "CO(g)": 0.55, "C2H2(g)": 0.51, "Co(acac)2(g)": -0.23, "CO2(g)": 0.026, "CH2CCHCCH(g)": 0.022, "H2O(g)": 0.0067}, "left_after_its_purge": {"Si*": 15, "C2*": 4.2, "O*": 3.8}, "change_in_solids": {"CoSi2(s)": 0.23}}, {"dose": "Si2H6", "gases_given_off_less_taken_up": {"H2(g)": 0.53, "CO(g)": 0.26, "Si2H6(g)": -0.23, "C2H2(g)": 0.15, "CO2(g)": 0.02}, "left_after_its_purge": {"Si*": 15, "C2*": 3.9, "O*": 3.5}, "change_in_solids": {}}]}, "simulated_window_up_to_400_°C": {"rev-vdW-DF2": "none", "r²SCAN+rVV10": "none", "optB88-vdW": "none", "RPBE": "none", "agreement": "No functional has one.", "rev-vdW-DF2, if every adsorbate crowds every other": "none"}}